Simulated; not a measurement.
{"formula": "Na2IrO3", "space_group": "C2/m", "property": "the optical frequencies, with the atoms that move in each", "method": {"name": "lattice dynamics at Γ, starting from the crystal as relaxed in BEEF-vdW", "program": "VASP 6.6.1", "run_in": "BEEF-vdW", "as_run": ["VASP calculated the vibrations at Γ from displacements in BEEF-vdW, for the relaxed crystal, in its magnetic order."], "in_general": "The harmonic frequencies at the zone centre of the primitive cell are calculated in the ground state's own method and magnetic order, for a metal or an insulator. They leave out the longitudinal shift, anharmonicity and the rest of the zone, so they can't show that a crystal is stable. Against 15 or more crystals' measurements, r²SCAN's and HSE06's highest frequency was typically 2 or 3% off, more if soft. Our DFT code gives the force constants, or VASP the forces on displaced atoms, from which our own scripts take them. The scripts impose the crystal's symmetry and the acoustic sum rule, and find the modes.", "caveats": ["The ground state's runs didn't search the filling of the open d or f shell, so a state of lower energy, perhaps with a gap, may have been missed."]}, "notes": ["VASP calculated the vibrations at Γ from displacements in BEEF-vdW, for the relaxed crystal, in its magnetic order."], "structure": {"cell": {"a": 5.55, "b": 9.596, "c": 5.656, "beta": 109.52}, "sites": [["Na", "2a", 0, 0, 0], ["Na", "2d", 0, 0.5, 0.5], ["Na", "4g", 0, 0.3398, 0], ["Ir", "4h", 0, 0.167, 0.5], ["O", "4i", 0.2022, 0, 0.7072], ["O", "8j", 0.2456, 0.185, 0.2954]], "relaxed_in": "BEEF-vdW", "starting_structure": "a calculated one from the Materials Project"}, "values": {"lowest_optical_vibration_at_Γ_in_cm⁻¹": 114, "highest_vibration_at_Γ_without_the_longitudinal_shift_in_cm⁻¹": 524}, "notes_on_the_results": {"notes": ["Optical vibrations at Γ in cm⁻¹, each with the element that has the largest share of its kinetic energy: 114 (88% Na), 142 (88% Na), 145 (78% Na), 150 (74% Ir), 169 (78% Na), 185 (70% Ir), 189 (89% Ir), 193 (88% Na), 202 (87% Na), 225 (70% Na), 226 (61% Na), 237 (86% Na), 254 (95% Na), 256 (87% Na), 266 (87% Na), 350 (96% O), 351 (86% O), 352 (69% O), 365 (91% O), 368 (92% O), 391 (97% O), 396 (81% O), 406 (72% O), 407 (95% O), 408 (98% O), 417 (98% O), 434 (100% O), 436 (98% O), 438 (97% O), 460 (81% O), 468 (93% O), 469 (92% O), 524 (100% O).", "Each element's frequency in cm⁻¹, if one of its atoms moved in every primitive cell, all in step, with the other atoms held, as a root mean square over sites and directions: Na 224, Ir 193 and O 402. The root mean square of all the frequencies at Γ, with the three acoustic ones as zero, is 322 cm⁻¹."]}, "run_times": {"this_calculation": ["VASP, BEEF-vdW forces in one displaced cell for Γ phonons, 30 runs (12 atoms, 648 k-points, spin-polarised): 7.6 to 37 min each on 16 vCPUs, summing to 11 h."]}}